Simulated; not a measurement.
{"formula": "Mg12Pd6Ga", "space_group": "R-3", "property": "orbital make-up of the electronic states", "method": {"name": "r²SCAN, with Löwdin's projections of the states", "program": "our DFT code", "known_error": "In our tests on 61 crystals, our DFT code and VASP agreed within 0.05 eV on a centre and 1 point on a share nine times in ten, but another choice of orbitals often changes a share by 10 to 60% of itself, and typically moves a centre by 0.1 eV, or by 0.3 for an early metal's d and 0.7 for a metal's p."}, "notes": ["Our DFT code projects the states on free atoms' orbitals, made orthogonal by Löwdin's method, and our own script averages over energy, so counts and shares are approximate.", "A shell's centre is the mean energy of the middle 80% of its filled states, over all its element's atoms, and its marks are the means around their 10% and 90% points. Its count includes its share of the bonds, so a formally empty shell has one too.", "Energies are from the Fermi level, and states are counted down to −12 eV, or −17 for Ga 4s and Ga 4p. A shell may have gaps between its marks, so its centre is a mean and needn't be a level. Weight in a distant band can pull a mark far out, and the centre too.", "Densities of states are of both spins, and are converged to about 5%, except beside narrow peaks and in dips. Those at the Fermi level are averaged over about 0.1 eV, so beside a steep edge they take in its tail."], "caution": "Some of these results are doubtful; see the notes after them.", "structure": {"cell": {"a": 9.796, "c": 12.284}, "sites": [["Mg", "18f", 0.0278, 0.1921, 0.8247], ["Mg", "18f", 0.0536, 0.8353, 0.4105], ["Pd", "18f", 0.0261, 0.4301, 0.7102], ["Ga", "3a", 0, 0, 0]], "relaxed_in": "r²SCAN", "starting_structure": "a calculated one from the Alexandria database"}, "values": {"filled_shells": {"Pd 4d": {"electrons_per_atom": 9.6, "centre_eV": -3.14, "lower_mark_eV": -4.2, "upper_mark_eV": -2.0}, "Ga 4s": {"electrons_per_atom": 1.5, "centre_eV": -6.75, "lower_mark_eV": -8.4, "upper_mark_eV": -1.3}, "Ga 4p": {"electrons_per_atom": 3.3, "centre_eV": -2.99, "lower_mark_eV": -5.6, "upper_mark_eV": -0.5}}, "states_at_the_fermi_level_per_eV_per_atom": 0.38, "mean_states_per_eV_per_atom_in_ranges_from_the_fermi_level": {"−1.5 to 0 eV": 0.38, "−0.3 to 0 eV": 0.37, "0 to 0.3 eV": 0.37, "0 to 1.5 eV": 0.29}, "shares_at_the_fermi_level_percent": {"Pd 4d": 12, "Ga 4p": 8, "Ga 4s": 1, "the rest": 78}, "states_at_the_fermi_level_per_eV_per_atom_of_its_element": {"Pd 4d": 0.15, "Ga 4s": 0.095, "Ga 4p": 0.58}}, "ground_state": {"method": "r²SCAN", "program": "our DFT code", "energy_above_hull_meV_per_atom": 76, "magnetic_order": "none"}, "notes_on_the_results": {"notes": ["Within 1.5 eV of the Fermi level the density of states, per eV and atom and averaged over about 0.1 eV, is highest (0.40) at −0.80 eV. Within 1.5 eV of the Fermi level it is lowest (0.24) at the upper end of that range.", "The rest of the states lies in shells that aren't named, such as most elements' outer s, or in no orbital, as between the atoms. At the Fermi level it is so large that the named shells are a poor description. Most metals' empty p shells aren't projected on, so their neighbours' counts and shares take in part of that weight."]}, "run_times": {"this_property": ["Our DFT code, r²SCAN single point with density of states (19 atoms, 5×5×5 k-mesh, 10×10×10 k-mesh for the density of states): 67 s on 16 vCPUs (Intel Xeon)."]}}